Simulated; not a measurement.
{"formula": "C13H13FN2O3", "space_group": "P-1", "property": "spin–orbit splittings at the band edges", "method": {"name": "r²SCAN with spin–orbit coupling", "program": "dft", "known_error": "In our tests on 11 semiconductors with no atom heavier than tellurium, r²SCAN's split-off energies were typically 5% under the measured ones (in Carrier and Wei, arXiv:cond-mat/0403409), while its gaps are usually too narrow, and its spin splittings have had only one test against measurement (Sakano et al., arXiv:1205.3005)."}, "notes": ["The bands, and so the gap, were made self-consistent with spin–orbit coupling, with no atom moved.", "The crystal has an inversion, which with time reversal keeps every level twofold, so no band's spins are split.", "Coordinates of k are in the reciprocal axes of the conventional cell.", "The remaining notes are on the crystal's structure and ground state.", "In a crystal of molecules, the gap in r²SCAN+rVV10 was typically 35 to 45% narrower than by G₀W₀ in our tests."], "values": {"r²SCAN_gap_without_the_coupling_eV": 2.57, "r²SCAN_gap_with_the_coupling_eV": 2.57, "valence_top_at": "zone-boundary point k = (0.5, 0.5, 0.5)", "conduction_bottom_at": "zone-boundary point k = (0, 0.5, 0)", "valence_spin_splitting_meV": 0, "valence_spin_splitting_coefficient_α_eV_Å": 0, "conduction_spin_splitting_meV": 0, "conduction_spin_splitting_coefficient_α_eV_Å": 0}, "structure": {"cell": {"a": 6.808, "b": 7.765, "c": 12.477, "alpha": 82.39, "beta": 79.94, "gamma": 69.16}, "sites": [["C", "2i", 0.0357, 0.3309, 0.2786], ["C", "2i", 0.0782, 0.4445, 0.1901], ["C", "2i", 0.1206, 0.8494, 0.3722], ["C", "2i", 0.1103, 0.1377, 0.2807], ["C", "2i", 0.2031, 0.3609, 0.0972], ["C", "2i", 0.2336, 0.0579, 0.1868], ["C", "2i", 0.2164, 0.6413, 0.9843], ["C", "2i", 0.2246, 0.917, 0.8721], ["C", "2i", 0.2774, 0.1693, 0.0963], ["C", "2i", 0.2852, 0.7233, 0.8862], ["C", "2i", 0.4129, 0.6133, 0.7966], ["C", "2i", 0.4085, 0.2418, 0.4788], ["C", "2i", 0.4309, 0.384, 0.3878], ["H", "2i", 0.0703, 0.7999, 0.4542], ["H", "2i", 0.0103, 0.5931, 0.1943], ["H", "2i", 0.0434, 0.8145, 0.3125], ["H", "2i", 0.1189, 0.7278, 0.0488], ["H", "2i", 0.2926, 0.7893, 0.3517], ["H", "2i", 0.2953, 0.9092, 0.184], ["H", "2i", 0.2778, 0.4767, 0.3661], ["H", "2i", 0.3495, 0.3864, 0.9378], ["H", "2i", 0.3689, 0.1077, 0.0224], ["H", "2i", 0.3256, 0.3087, 0.5534], ["H", "2i", 0.3181, 0.1629, 0.4579], ["H", "2i", 0.4356, 0.8536, 0.5056], ["H", "2i", 0.4817, 0.5326, 0.5934], ["O", "2i", 0.0556, 0.0457, 0.3739], ["O", "2i", 0.4499, 0.7162, 0.7062], ["O", "2i", 0.4792, 0.4433, 0.8025], ["N", "2i", 0.1756, 0.0769, 0.8599], ["N", "2i", 0.2602, 0.4601, 0.0023], ["F", "2i", 0.0837, 0.5915, 0.6303]], "relaxed_in": "r²SCAN+rVV10", "starting_structure": "a measured one from the Crystallography Open Database"}, "ground_state": {"method": "r²SCAN+rVV10", "program": "dft", "energy_above_hull_meV_per_atom": 275, "magnetic_order": "none"}, "notes_on_the_results": {"notes": ["Without the coupling, neither edge is a threefold level that lies clear of the other bands, so no split-off energy is given.", "The remaining notes are on the crystal's structure and ground state.", "Its volume ends 10% smaller and its cell's c ends 7% shorter than in the measured structure from which it began. The calculation leaves out thermal and zero-point expansion."]}, "run_times": {"this_property": ["r²SCAN single point, 2 runs (64 atoms): 12 s (18 k-points) and 24 s (80 k-points) on 16 vCPUs.", "r²SCAN single point with band energies, 2 runs (64 atoms, 18 k-points): 20 s (bands at 96 k-points) and 22 s (bands at 59 k-points) on 16 vCPUs.", "r²SCAN+SOC single point with band energies (64 atoms, 18 k-points, with a search for the band edges over many further k-points): 30 s on 16 vCPUs (AMD EPYC).", "Together these used 29 vCPU-minutes."]}}